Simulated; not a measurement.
{"formula": "COSCl2", "space_group": "P2_1/c", "property": "Bader charges", "method": {"name": "r²SCAN+rVV10, with Bader's analysis of the density", "program": "our DFT code", "known_error": "In our tests on over 100 crystals, our DFT code's and VASP's mean charges of an element differed by 0.01 e in the median, and by about 0.3 e at most, in perchlorates, where our DFT code's match a calculation with all the electrons."}, "notes": ["A Bader charge is not an oxidation state: in a salt it's usually smaller, and in an alloy it also counts how the atoms share the space.", "Our own script averages the atoms' charges, and gives any maximum of the density on a bond between two like atoms of a non-metal or metalloid to those atoms.", "The remaining notes are on the crystal's structure and ground state.", "In a crystal of molecules, the gap in r²SCAN+rVV10 was typically 35 to 45% narrower than by G₀W₀ in our tests."], "values": {"mean_charges_e": {"C": 1.1, "O": -1.16, "S": 0.46, "Cl": -0.2}, "mean_basin_volumes_Å3": {"C": 6.8, "O": 18.0, "S": 22.7, "Cl": 28.2}}, "structure": {"cell": {"a": 5.801, "b": 10.454, "c": 6.914, "beta": 97.01}, "sites": [["C", "4e", 0.0326, 0.1624, 0.2446], ["O", "4e", 0.0662, 0.2259, 0.7418], ["S", "4e", 0.2037, 0.57, 0.3505], ["Cl", "4e", 0.2379, 0.0489, 0.358], ["Cl", "4e", 0.4179, 0.7036, 0.4831]], "relaxed_in": "r²SCAN+rVV10", "starting_structure": "a measured one from the Crystallography Open Database"}, "ground_state": {"method": "r²SCAN+rVV10", "program": "our DFT code", "energy_above_hull_meV_per_atom": 98, "magnetic_order": "none"}, "notes_on_the_results": {"notes": ["The remaining notes are on the crystal's structure and ground state.", "Its volume ends 6% smaller than in the measured structure from which it began. The calculation leaves out thermal and zero-point expansion."]}, "run_times": {"this_property": ["Our DFT code, r²SCAN+rVV10 single point with Bader charges (20 atoms, 108 k-points): 12 s on 16 vCPUs (AMD EPYC)."]}}